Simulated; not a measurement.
{"formula": "Sr4CoO6", "space_group": "R-3c", "property": "refractive index and optical absorption", "method": {"name": "r²SCAN+U by independent particles, moved to HSE06's gap, without excitons, local fields, phonons or spin–orbit coupling", "program": "dft", "known_error": "We have no test on magnets, and in our tests on 54 other crystals with direct gaps over 1.2 eV, it missed the refractive index measured below the gap by 3% on average."}, "notes": ["In a magnet one shift for all transitions is crude, and those within an ion's own shell, which colour many such crystals, are missing. Its magnetic order, with its orbitals, has less symmetry than the given structure, and so adds to any difference between polarisations. Domains, or warmth, would average that part out.", "The onsets share the error of HSE06's gap. In our tests on 44 magnetic insulators of 3d metals, HSE06 missed the measured gap, mostly an edge of absorption, by 0.7 eV on average, and was usually too wide.", "The remaining notes are on the crystal's structure and ground state.", "In our tests on oxides, the gap in r²SCAN with a U missed measured ones by 0.5 eV on average, and was about as often too wide as too narrow.", "r²SCAN+U can choose the wrong magnetic order, or give one to a crystal that really has none."], "caution": "Some of these results are doubtful; see the notes after them.", "values": {"refractive_index_at_long_wavelengths": 2.13, "electronic_permittivity": 4.55, "refractive_index_at_589_nm": 2.29, "refractive_index_at_589_nm_by_polarisation": {"across c": 2.28, "along c": 2.3}, "birefringence_at_long_wavelengths": 0.017, "birefringence_at_589_nm": 0.019, "abbe_number": 6.9, "onset_of_direct_absorption_at_1_per_μm_eV": 2.84, "onset_above_band_gap_eV": 0.1, "onset_of_direct_absorption_at_10_per_μm_eV": 2.95, "direct_absorption_at_589_nm_per_μm": 0, "efficiency_of_an_ideal_solar_cell_0.5_μm_thick_by_direct_absorption_percent": 6.4}, "structure": {"cell": {"a": 9.593, "c": 11.82}, "sites": [["Sr", "6a", 0, 0, 0.25], ["Sr", "18e", 0.3703, 0, 0.25], ["Co", "6b", 0, 0, 0], ["O", "36f", 0.0244, 0.1777, 0.4048]], "relaxed_in": "r²SCAN+U (U = 2.3 eV on Co)", "starting_structure": "a guess, made by putting other elements into another crystal's structure, and relaxing or resizing it with learned potentials"}, "ground_state": {"method": "r²SCAN+U", "program": "dft", "energy_above_hull_meV_per_atom": 20, "magnetic_order": "ferromagnetic", "kind_of_order_is_decided_in_this_method": false}, "notes_on_the_results": {"notes": ["Every transition is moved up by 1.05 eV, which makes the least direct gap 2.76 eV, as in HSE06. That is also its band gap, to within 0.02 eV.", "The transition across r²SCAN+U's least direct gap, at Γ, is weak: its Kane energy 2|p|²/m is 0.03 eV, as a mean over polarisations (0.04 across c and 0.02 along c). Several states lie at each end, and the Kane energy is summed over those at one end. The first transition at that point whose mean Kane energy is 1 eV or more lies 0.74 eV higher.", "The polarisations' onsets lie close together: their spread, from where one reaches 1 per μm to where all do, is 0.04 eV.", "Up to 10 eV, the mean ε₂, smoothed, has peaks of 4.7 at 3.5 eV, 4.0 at 5.5 eV and 3.9 at 6.6 eV.", "Sunlight (AM1.5G) offers 3.5 mA/cm² above the band gap of 2.75 eV, of which a film 500 nm thick on a mirror, with no reflection at its front, absorbs 2.9. With only the radiative loss of a perfect absorber with that gap, a film's efficiency would be 6.4%.", "The order of its spins splits polarisations that the given structure makes alike, so the spread of the onsets is unsure, and the birefringence may owe something to that order.", "The remaining notes are on the crystal's structure and ground state.", "The magnetic order is undecided, since the lowest states are too close to rank with confidence.", "The gap depends on the order: in r²SCAN+U and on the same k-points, another state, with opposed spins and no net moment, has a gap that is 0.12 eV wider."]}, "run_times": {"this_property": ["HSE06 single point with band energies (22 atoms, 3×3×3 k-mesh, bands at 5 k-points, spin-polarised): 1.8 min on 16 vCPUs (AMD EPYC).", "r²SCAN+U single point with independent-particle optics, 2 runs (22 atoms, 128 k-points, spin-polarised): 2.6 min (1 k-point for the optics, 82 empty bands) and 23 min (117 empty bands) on 16 vCPUs (AMD EPYC).", "Together these used 7.4 vCPU-hours."]}}